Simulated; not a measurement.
{"series": "Guests put into the same voids of amorphous W₄N, in which only the guest changes", "guest": "Zr", "host": "amorphous W₄N", "what": "One extra Zr atom, put in turn into each cell's roomiest void and the roomiest that lies 4.5 Å or more from that, and the lowest way that was found out of the place in which it comes to rest. That can be the site of a host atom, which it has pushed away. These are single hops, often uphill or with neighbours moving too, and not a path across the film.", "method": "Plane-wave PAW DFT in our DFT code, in neutral cells at the host's own lattice, with a Gaussian smearing of 0.1 eV and no vibrational terms. r²SCAN relaxed the atoms to about 0.025 eV/Å, and ran climbing-image elastic bands to 0.06, at the one k-point (¼, ¼, ¼) and without the program's default test that a top has only one unstable direction. Its energies are single points with a search for lower electronic states, on a shifted 2×2×2 mesh, with a smooth cutoff centred on 510 eV, and are extrapolated to no smearing. PBEsol and RPBE have the same structures, scaled to the host's volume in that functional, with no relaxation or search of their own, so a very low barrier can come out negative. They start from r²SCAN's state, or for a foreign guest from V to Ni afresh, with a moment on it.", "search": "The learned potential PET-MAD-S 1.6 let the guest fall, up to six times, to any lower state that it found within 2 Å or behind a barrier under 0.3 eV. It then pulled it in up to 16 directions until it rested in a well 2 Å or more away, and relaxed up to six of those paths. r²SCAN ran up to four of the lowest. From r²SCAN's start, another learned potential then made bands to up to 32 points around the guest, and r²SCAN ran up to three of the lowest. Where r²SCAN met a lower start, both searches proposed again from there, for up to six rounds in all. r²SCAN's lowest band from the last start that moves the guest 1.8 Å or more is given, with any that ends in a well preferred. In 1 of the voids a like guest's result pointed to a much lower path or site, so its path, or its whole structure with this guest in its place, was tried too, with more rounds from any lower start. ", "definitions": "The solution energy is the cell's with the guest, less the host's and that of an atom of the guest's element. Where the host relaxed to a lower state once the guest was taken out, that state is the reference (host_settled_by_eV). The barrier is the path's top over its start, and the top over the element is the sum of those two. Any settling of the glass along the path counts in its top and end. Where the guest's resting place includes the chief moves of a still lower state, which the same cell reached once a guest was taken out in another run, that one is the reference (host_settled_in_another_run_by_eV). An element's reference is its crystal, relaxed in each functional: hexagonal close-packed Zr. A rate is (kT/h) exp(−barrier/kT), with that prefactor assumed, for a guest that is already at the start. It ignores the hop back, and so is no rate of diffusion. Neighbours lie within 0.45 Å of the sum of the two covalent radii. Charges and volumes are Bader's, and are null where the program warned of unstable basins at or beside the guest, and for Be, whose charges proved erratic. Moments are Hirshfeld's, and in a host that is otherwise no magnet a small one on the cell alone may be an artefact. atoms_near lists those within 3.6 Å of the guest, by their x, y and z from it in Å. band is at the one k-point, and gives each image's distance of the guest from its start in Å, and its energy in eV. Of the other bands, an unfinished one was usually stopped as too high, so its top is no saddle, and one to no well ends under 0.05 eV below its top. band's_warnings are the program's own codes. estimated_change_at_a_relaxed_volume_eV comes from the pressures and the bulk modulus, and isn't included in any value.", "lab_check": "This missed its check. It rests on three loose measurements of Cu's activation energy, with a mark of 25% on average. The last probably includes the energy of solution, and our mean top over the element is 58% under it. We found no value that we could use for amorphous Ta–N, Ta–Si–N, Ti–Si–N, W–N or a carbide. In 32 scored cases in metallic glasses the same barrier was on average 53% off, and too low in all. So these single hops' barriers and rates shouldn't be taken for those of long-range diffusion. No solution energy was checked.", "known_errors": "Sites differ, so in nitrides and carbides a case's mean solution energy has a standard error of about 0.24 eV (34% of its typical size), and its mean barrier one of 0.23 eV (18%). In other hosts those are 0.16 eV (26%) and 0.18 eV (16%). A missed path leaves a barrier too high, and a missed site leaves a solution energy too high and usually its barrier too low. A settling of the glass that no run exposed counts as binding, and leaves a solution energy too low. The later rounds of the search lowered the first round's top by over 0.1 eV in 161 of 791 voids. In 5% of hops the motion across the top is chiefly the host's, so the barrier of the guest's own step may differ. In 15 cases, a search twice as hard from another seed moved 90 solution energies by a mean of 0.24 eV (31% of their mean size): 22 down and 14 up by over 0.1 eV, and at worst by 2.0. It moved 88 barriers by a mean of 0.29 eV (22% of their mean size): 22 down and 24 up by over 0.1 eV, and at worst by 2.5. It moved those 15 cases' mean barriers by a mean of 0.16 eV (12% of their mean size). Going from the one k-point to the mesh moved 1309 barriers of voids and vacancies by a mean of 0.05 eV (5% of their mean size), and a 3×3×3 mesh then moved 16 voids' barriers by a mean of 0.02 eV (1% of their mean size). VASP's r²SCAN, on the same structures, differed from 23 barriers by a mean of 0.005 eV (0.5% of their mean size). The test of a top's order left 13 voids' barriers unchanged, 12 of them in metallic glasses. Three more, in trial cells of nitrides, gave no comparison, as the repeat found a lower start. No larger cell was tried.", "the_host": {"cells": "3 periodic cells with no surface, chosen from four or five for a low energy and no strong Bragg peak, though so small a cell can be partly ordered or demixed. Learned potentials quenched them from the melt (NEP89, under 1 GPa, at about 200 and 600 K/ps; PET-MAD-S 1.6 at about 1000 K/ps), with springs to keep hot anions from pairing. The learned PET-MAD-S 1.6 annealed each briefly and kept whichever of 550 or more local disturbances, swaps of unlike atoms among them, lowered it, and r²SCAN relaxed it to about zero stress. Such a glass can still settle further, and a deposited film can be more porous, less pure or crystalline.", "atoms_in_a_cell": {"N": 20, "W": 80}, "in_r²SCAN_without_spin": {"density_g_cm3": 17.42, "one_cell's_rough_bulk_modulus_GPa": 300, "states_at_the_Fermi_level_per_eV_and_atom": 0.53, "mean_Bader_charges_e": {"N": -1.56, "W": 0.39}}}, "over_the_voids": {"solution_energy_eV": {"count": 6, "mean": {"r²SCAN": 0.17, "PBEsol": 0.02, "RPBE": 0.19}, "r²SCAN's_range": [-2.82, 2.29], "r²SCAN's_standard_error": 0.72, "methods'_agreement_beyond_0.05_eV": {"on_each_member's_sign": {"agree": 6, "disagree": 0}, "on_each_pair's_order": {"agree": 14, "disagree": 0, "too_close_to_tell": 1}}}, "barrier_eV": {"count": 5, "mean": {"r²SCAN": 2.33, "PBEsol": 2.34, "RPBE": 2.14}, "r²SCAN's_range": [1.36, 3.9], "r²SCAN's_standard_error": 0.44, "methods'_agreement_beyond_0.05_eV": {"on_each_member's_sign": {"agree": 5, "disagree": 0}, "on_each_pair's_order": {"agree": 10, "disagree": 0}}}, "top_over_the_element_eV": {"count": 5, "mean": {"r²SCAN": 2.35, "PBEsol": 2.18, "RPBE": 2.2}, "r²SCAN's_range": [-1.12, 4.84], "r²SCAN's_standard_error": 1.14, "methods'_agreement_beyond_0.05_eV": {"on_each_member's_sign": {"agree": 5, "disagree": 0}, "on_each_pair's_order": {"agree": 10, "disagree": 0}}}}, "voids": [{"cell": 1, "solution_energy_eV": {"r²SCAN": 2.29, "PBEsol": 2.1, "RPBE": 2.11}, "barrier_eV": {"r²SCAN": 2.26, "PBEsol": 2.41, "RPBE": 1.95}, "top_over_the_element_eV": {"r²SCAN": 4.55, "PBEsol": 4.51, "RPBE": 4.06}, "end_over_start_eV": {"r²SCAN": 0.97, "PBEsol": 0.85, "RPBE": 0.76}, "log10_of_the_hop's_rate_per_s": {"100 °C": {"r²SCAN": -17.6, "PBEsol": -19.7, "RPBE": -13.5, "spread": 6.2}, "400 °C": {"r²SCAN": -3.8, "PBEsol": -4.9, "RPBE": -1.5, "spread": 3.4}}, "in_r²SCAN": {"start's_distance_from_the_void_Å": 0.8, "at_the_start": {"neighbours": {"N": {"count": 2, "shortest_Å": 2.27, "mean_Å": 2.32}, "W": {"count": 13, "shortest_Å": 2.66, "mean_Å": 3.06}}, "charge_e": 1.39, "volume_Å³": 12.6, "moment_μB": 0.0, "atoms_near": "N -1.39 1.73 -0.44; N -0.23 -1.27 1.98; W -1.96 -1.70 -0.58; W -0.68 0.81 2.46; W 2.62 0.83 0.56; W -2.10 0.47 -1.91; W 2.36 -1.37 -0.98; W 0.28 -1.30 -2.59; W 1.82 -1.41 1.90; W 0.48 2.82 -0.87; W 1.96 1.07 -2.36; W -3.09 0.93 0.80; W -2.32 -1.42 2.00; W -1.28 3.08 1.11; W 0.39 -3.48 -0.62; N -1.04 -2.77 -1.97"}, "host_atoms_displaced_over_1_Å_at_the_start": {"N": 1, "W": 3}, "rise_in_the_cell's_pressure_on_insertion_GPa": 4.68, "estimated_change_at_a_relaxed_volume_eV": {"solution_energy": -0.34, "barrier": -0.34}, "at_the_top": {"neighbours": {"N": {"count": 2, "shortest_Å": 2.08, "mean_Å": 2.13}, "W": {"count": 12, "shortest_Å": 2.54, "mean_Å": 3.03}}, "charge_e": 1.36, "volume_Å³": 12.2, "moment_μB": 0.0, "atoms_near": "N 0.54 0.19 2.00; N -0.11 -1.25 -1.78; W -2.49 0.43 0.19; W 1.15 -2.32 -0.46; W -0.40 2.31 -1.29; W 0.94 0.31 -2.66; W 2.78 0.31 -0.88; W 0.50 -1.97 2.16; W -1.43 0.34 2.62; W 0.56 2.32 2.11; N -0.17 3.16 0.46; W -2.04 -1.73 -1.81; W -2.21 -2.13 1.14; W 2.67 0.22 2.03"}, "moving_most_across_the_top": "N, 3.2 Å from the guest", "at_the_end": {"neighbours": {"N": {"count": 2, "shortest_Å": 2.1, "mean_Å": 2.12}, "W": {"count": 11, "shortest_Å": 2.5, "mean_Å": 2.92}}, "charge_e": 1.3, "volume_Å³": 11.9, "moment_μB": 0.0}, "jump_Å": 2.04, "neighbours_left_behind": 6, "other_atoms_that_moved_over_1_Å": ["W 1.8", "W 1.7", "N 1.6", "W 1.1", "N 1.1", "W 1.1", "W 1.1", "W 1.0"], "band": [[0.0, 0.0], [0.6, 1.98], [1.5, 2.02], [1.6, 0.99], [1.6, 0.18], [1.8, 2.43], [2.0, 1.14]], "band's_warnings": ["neb_end_point"], "other_bands'_tops_eV": ["2.60", "2.59 (unfinished)", "3.87 (unfinished)", "4.13 (unfinished)"], "moved_with_spin": false, "rise_in_the_cell's_pressure_from_start_to_top_GPa": 1.98}}, {"cell": 1, "took_the_site_of_a_host_atom": "W", "solution_energy_eV": {"r²SCAN": 0.94, "PBEsol": 1.01, "RPBE": 0.85}, "barrier_eV": {"r²SCAN": 3.9, "PBEsol": 3.77, "RPBE": 3.72}, "top_over_the_element_eV": {"r²SCAN": 4.84, "PBEsol": 4.78, "RPBE": 4.57}, "end_over_start_eV": {"r²SCAN": -0.21, "PBEsol": -0.22, "RPBE": -0.16}, "log10_of_the_hop's_rate_per_s": {"100 °C": {"r²SCAN": -39.8, "PBEsol": -38.0, "RPBE": -37.3, "spread": 2.5}, "400 °C": {"r²SCAN": -16.0, "PBEsol": -15.1, "RPBE": -14.7, "spread": 1.3}}, "in_r²SCAN": {"start's_distance_from_the_void_Å": 1.7, "at_the_start": {"neighbours": {"N": {"count": 2, "shortest_Å": 2.13, "mean_Å": 2.45}, "W": {"count": 14, "shortest_Å": 2.64, "mean_Å": 3.13}}, "charge_e": 1.41, "volume_Å³": 13.1, "moment_μB": 0.0, "atoms_near": "N 0.09 -1.40 1.61; W -2.22 0.71 -1.24; W 2.06 -1.15 1.36; N -2.67 0.08 0.71; W -0.59 2.71 0.26; W 0.23 1.53 -2.44; W 1.49 -2.04 -1.45; W -0.26 -3.01 0.28; W -1.82 -1.44 2.06; W 2.38 2.00 0.36; W -1.96 1.30 2.24; N -1.43 0.24 -3.03; W 0.64 2.06 2.59; W 3.20 0.03 -1.26; W -2.88 -1.83 -0.53; W 0.18 -0.35 3.43"}, "host_atoms_displaced_over_1_Å_at_the_start": {"N": 2, "W": 3}, "rise_in_the_cell's_pressure_on_insertion_GPa": 5.03, "estimated_change_at_a_relaxed_volume_eV": {"solution_energy": -0.39, "barrier": -0.08}, "at_the_top": {"neighbours": {"N": {"count": 1, "shortest_Å": 2.21, "mean_Å": 2.21}, "W": {"count": 12, "shortest_Å": 2.46, "mean_Å": 3.04}}, "charge_e": 1.11, "volume_Å³": 13.3, "moment_μB": 0.0, "atoms_near": "N 0.64 1.19 1.75; W 1.19 -0.91 1.95; W -0.93 -0.19 -2.29; W 2.33 0.23 -1.28; W -2.75 -0.14 -0.16; W -1.25 0.77 2.34; W -1.56 2.56 -0.68; W 0.71 -2.46 -1.80; N -0.64 2.04 -2.45; W 2.59 1.45 1.48; W -1.63 -2.03 2.16; W 0.17 -3.36 0.69; N -2.11 2.40 1.32; W -2.04 -2.71 -0.70; N 1.50 0.41 -3.15; W 2.79 -2.20 -0.23; N -3.03 -0.40 1.89"}, "moving_most_across_the_top": "the guest", "at_the_end": {"neighbours": {"N": {"count": 1, "shortest_Å": 2.14, "mean_Å": 2.14}, "W": {"count": 13, "shortest_Å": 2.74, "mean_Å": 3.06}}, "charge_e": 1.49, "volume_Å³": 12.6, "moment_μB": 0.0}, "jump_Å": 2.91, "neighbours_left_behind": 8, "other_atoms_that_moved_over_1_Å": ["W 2.8", "W 2.4"], "band": [[0.0, 0.0], [0.2, 0.49], [0.4, 1.13], [0.9, 2.0], [1.6, 3.51], [2.4, 3.96], [2.7, 3.7], [2.8, 2.81], [2.9, 1.67], [2.9, 0.04], [2.9, -0.19]], "other_bands'_tops_eV": ["5.79", "5.29 (unfinished)", "6.44 (unfinished)"], "proposed_paths_that_gave_no_band": 1, "moved_with_spin": false, "rise_in_the_cell's_pressure_from_start_to_top_GPa": 0.53}}, {"cell": 2, "took_the_site_of_a_host_atom": "W", "no_barrier": "The search confirmed no path to another well. That sets no bound on its barrier.", "solution_energy_eV": {"r²SCAN": 0.92, "PBEsol": 0.88, "RPBE": 0.88}, "host_settled_in_another_run_by_eV": {"r²SCAN": 0.21}, "in_r²SCAN": {"start's_distance_from_the_void_Å": 2.1, "at_the_start": {"neighbours": {"W": {"count": 15, "shortest_Å": 2.86, "mean_Å": 3.1}}, "charge_e": 1.52, "volume_Å³": 13.0, "moment_μB": 0.0, "atoms_near": "W 0.34 -2.83 0.18; W 0.22 -1.30 2.56; W -1.71 2.26 0.57; W 2.74 0.89 -0.27; W -1.76 1.09 -2.13; W 0.51 2.56 -1.43; W -2.10 -2.00 0.82; W -0.54 -1.79 -2.39; W 0.99 0.39 -2.87; W -2.05 0.25 2.30; W 2.13 -1.62 -1.59; W 2.49 -1.58 1.01; W 1.94 0.84 2.54; W 1.31 3.04 0.98; N -1.37 2.10 2.57"}, "host_atoms_displaced_over_1_Å_at_the_start": {"W": 3}, "rise_in_the_cell's_pressure_on_insertion_GPa": 4.57, "estimated_change_at_a_relaxed_volume_eV": {"solution_energy": -0.46}}}, {"cell": 2, "solution_energy_eV": {"r²SCAN": 0.4, "PBEsol": 0.26, "RPBE": 0.3}, "barrier_eV": {"r²SCAN": 2.44, "PBEsol": 2.56, "RPBE": 2.27}, "top_over_the_element_eV": {"r²SCAN": 2.84, "PBEsol": 2.82, "RPBE": 2.57}, "end_over_start_eV": {"r²SCAN": 1.48, "PBEsol": 1.54, "RPBE": 1.45}, "log10_of_the_hop's_rate_per_s": {"100 °C": {"r²SCAN": -20.1, "PBEsol": -21.7, "RPBE": -17.8, "spread": 3.9}, "400 °C": {"r²SCAN": -5.1, "PBEsol": -6.0, "RPBE": -3.9, "spread": 2.1}}, "in_r²SCAN": {"start's_distance_from_the_void_Å": 1.0, "at_the_start": {"neighbours": {"N": {"count": 3, "shortest_Å": 2.26, "mean_Å": 2.48}, "W": {"count": 13, "shortest_Å": 2.64, "mean_Å": 3.08}}, "charge_e": 1.42, "volume_Å³": 12.7, "moment_μB": 0.0, "atoms_near": "N -1.03 0.86 1.82; N 2.27 -0.06 -0.09; W 0.05 1.86 -1.87; W 1.98 -0.40 1.84; W -2.43 -0.62 1.32; N -0.42 -1.87 -2.16; W -0.62 -2.83 -0.28; W -1.03 2.65 0.82; W -2.27 -0.84 -1.81; W 2.26 2.04 0.14; W 2.22 -2.14 -0.30; W 0.23 -2.33 2.09; W 2.37 0.18 -2.10; W 0.50 1.63 2.98; N -2.57 -2.27 -0.28; W 0.04 -0.42 -3.46; W -2.99 1.66 -0.89"}, "host_atoms_displaced_over_1_Å_at_the_start": {"N": 1, "W": 1}, "rise_in_the_cell's_pressure_on_insertion_GPa": 4.85, "estimated_change_at_a_relaxed_volume_eV": {"solution_energy": -0.36, "barrier": -0.21}, "at_the_top": {"neighbours": {"N": {"count": 2, "shortest_Å": 2.12, "mean_Å": 2.24}, "W": {"count": 12, "shortest_Å": 2.58, "mean_Å": 3.13}}, "charge_e": 1.5, "volume_Å³": 13.2, "moment_μB": 0.0, "atoms_near": "N 1.09 1.45 1.11; N -1.01 -1.82 -1.11; W -1.21 1.83 1.36; W -0.62 -0.28 -2.72; W 0.93 -2.39 -1.21; W 1.76 -1.96 1.31; N 2.66 0.76 -1.08; W -1.32 -2.61 0.83; W 2.94 0.38 0.94; W -1.52 2.25 -1.60; W -0.16 -0.94 3.15; W 0.63 3.23 0.19; W 1.49 2.06 -2.17; N 1.17 -1.35 -3.00; W -3.33 1.15 0.15; W -2.99 -1.47 -1.35"}, "moving_most_across_the_top": "W, 2.6 Å from the guest", "at_the_end": {"neighbours": {"N": {"count": 2, "shortest_Å": 2.18, "mean_Å": 2.28}, "W": {"count": 15, "shortest_Å": 2.93, "mean_Å": 3.24}}, "charge_e": 1.6, "volume_Å³": 13.6, "moment_μB": 0.0}, "jump_Å": 2.53, "neighbours_left_behind": 7, "other_atoms_that_moved_over_1_Å": ["W 3.5", "W 1.6", "W 1.2", "W 1.1"], "band": [[0.0, 0.0], [0.4, 0.43], [0.8, 0.88], [0.9, 1.0], [1.1, 1.33], [1.8, 2.22], [2.2, 2.16], [2.4, 1.42], [2.4, 0.99], [2.4, 1.11], [2.5, 1.23]], "band's_warnings": ["neb_end_point"], "other_bands'_tops_eV": ["3.04", "3.05", "3.05"], "moved_with_spin": false, "rise_in_the_cell's_pressure_from_start_to_top_GPa": 1.25}}, {"cell": 3, "doubts": ["Some of these results are doubtful; see the notes after them."], "solution_energy_eV": {"r²SCAN": -2.82, "PBEsol": -2.95, "RPBE": -2.41}, "barrier_eV": {"r²SCAN": 1.71, "PBEsol": 1.55, "RPBE": 1.59}, "top_over_the_element_eV": {"r²SCAN": -1.12, "PBEsol": -1.4, "RPBE": -0.82}, "end_over_start_eV": {"r²SCAN": 1.02, "PBEsol": 0.96, "RPBE": 0.87}, "log10_of_the_hop's_rate_per_s": {"100 °C": {"r²SCAN": -10.1, "PBEsol": -8.1, "RPBE": -8.6, "spread": 2.0}, "400 °C": {"r²SCAN": 0.4, "PBEsol": 1.5, "RPBE": 1.2, "spread": 1.1}}, "host_settled_by_eV": {"r²SCAN": 0.95}, "in_r²SCAN": {"start's_distance_from_the_void_Å": 0.5, "at_the_start": {"neighbours": {"N": {"count": 5, "shortest_Å": 2.16, "mean_Å": 2.23}, "W": {"count": 11, "shortest_Å": 2.93, "mean_Å": 3.14}}, "charge_e": 1.92, "volume_Å³": 11.4, "moment_μB": 0.0, "atoms_near": "N 1.36 0.24 -1.67; N -0.32 2.15 0.06; N -1.81 0.23 -1.32; N -0.04 0.24 2.27; N -0.51 -2.22 -0.25; W 0.85 2.27 -1.64; W -1.76 -1.93 1.36; W -1.38 1.76 1.93; W -1.58 -1.67 -1.89; W 2.96 -0.15 -0.30; W 1.37 -1.11 2.55; W 1.18 -2.82 0.58; W 1.33 -1.69 -2.41; W -2.14 2.29 -0.97; W -3.28 -0.07 0.12"}, "host_atoms_displaced_over_1_Å_at_the_start": {"N": 1, "W": 3}, "rise_in_the_cell's_pressure_on_insertion_GPa": 2.42, "estimated_change_at_a_relaxed_volume_eV": {"solution_energy": -0.11, "barrier": 0.01}, "at_the_top": {"neighbours": {"N": {"count": 3, "shortest_Å": 2.18, "mean_Å": 2.26}, "W": {"count": 13, "shortest_Å": 2.84, "mean_Å": 3.26}}, "charge_e": 1.77, "volume_Å³": 13.3, "moment_μB": 0.0, "atoms_near": "N -0.31 -0.34 -2.13; N -1.70 1.49 -0.40; N -1.54 -0.51 1.63; W -0.05 -1.76 2.22; W -0.76 1.70 -2.14; W 1.87 -0.33 -2.27; N -1.71 -2.44 -0.75; W -0.46 1.22 2.84; W -0.53 3.06 0.40; W 1.82 2.27 1.20; W 2.03 -0.05 2.49; W -2.73 1.20 1.32; W -0.20 -3.38 0.16; W -0.31 -2.36 -2.57; W 2.61 -2.20 1.01"}, "moving_most_across_the_top": "W, 4.1 Å from the guest", "at_the_end": {"neighbours": {"N": {"count": 1, "shortest_Å": 2.25, "mean_Å": 2.25}, "W": {"count": 14, "shortest_Å": 3.0, "mean_Å": 3.28}}, "charge_e": 1.62, "volume_Å³": 15.1, "moment_μB": 0.0}, "jump_Å": 2.56, "neighbours_left_behind": 9, "other_atoms_that_moved_over_1_Å": ["W 3.0", "W 2.5"], "band": [[0.0, 0.0], [0.3, 0.42], [1.0, 1.13], [1.2, 1.63], [1.5, 1.82], [1.6], [1.6, 1.42], [1.8, 1.55], [2.3, 1.78], [2.5, 1.66], [2.6, 1.17]], "other_bands'_tops_eV": ["2.73 (unfinished)", "3.02 (unfinished)", "3.45 (unfinished)"], "moved_with_spin": false, "rise_in_the_cell's_pressure_from_start_to_top_GPa": -0.18}, "notes_on_the_results": {"doubts": ["The motion across the top is chiefly that of other atoms, so the barrier of the hopping atom's own step may differ.", "The host settled by 0.9 eV around this guest, so its cell is no longer quite the one that other guests met."]}}, {"cell": 3, "solution_energy_eV": {"r²SCAN": -0.7, "PBEsol": -1.2, "RPBE": -0.56}, "barrier_eV": {"r²SCAN": 1.36, "PBEsol": 1.39, "RPBE": 1.16}, "top_over_the_element_eV": {"r²SCAN": 0.66, "PBEsol": 0.2, "RPBE": 0.6}, "end_over_start_eV": {"r²SCAN": 0.94, "PBEsol": 1.03, "RPBE": 0.76}, "log10_of_the_hop's_rate_per_s": {"100 °C": {"r²SCAN": -5.5, "PBEsol": -5.9, "RPBE": -2.8, "spread": 3.1}, "400 °C": {"r²SCAN": 2.9, "PBEsol": 2.7, "RPBE": 4.5, "spread": 1.8}}, "in_r²SCAN": {"start's_distance_from_the_void_Å": 0.6, "at_the_start": {"neighbours": {"N": {"count": 3, "shortest_Å": 2.22, "mean_Å": 2.27}, "W": {"count": 13, "shortest_Å": 2.63, "mean_Å": 3.08}}, "charge_e": 1.47, "volume_Å³": 12.1, "moment_μB": 0.0, "atoms_near": "N -0.24 0.20 2.20; N 1.58 1.53 0.39; N 1.94 -0.65 -1.19; W 1.30 -2.28 -0.05; W -1.16 2.45 -0.62; W 1.54 1.47 -1.79; W -2.50 -1.37 -0.07; W -2.22 0.90 1.69; W -1.18 0.63 -2.75; W -1.14 -1.70 2.29; W 3.10 0.12 0.30; W 0.70 2.15 2.19; W 1.57 -0.88 2.62; W -0.99 -2.36 -2.14; W 1.14 -1.24 -2.97"}, "host_atoms_displaced_over_1_Å_at_the_start": {"N": 2, "W": 2}, "rise_in_the_cell's_pressure_on_insertion_GPa": 1.94, "estimated_change_at_a_relaxed_volume_eV": {"solution_energy": -0.05, "barrier": -0.15}, "at_the_top": {"neighbours": {"N": {"count": 2, "shortest_Å": 2.14, "mean_Å": 2.15}, "W": {"count": 11, "shortest_Å": 2.61, "mean_Å": 3.07}}, "charge_e": 1.48, "volume_Å³": 13.3, "moment_μB": 0.0, "atoms_near": "N 1.71 0.38 -1.22; N -0.88 -1.32 1.47; W -1.94 0.78 -1.57; W -0.21 0.71 2.64; W 2.47 1.59 0.20; W 0.60 -0.16 -2.89; W 0.96 -2.30 1.59; W -2.77 -0.69 0.88; W 2.56 -1.44 -0.73; W -2.18 1.97 0.91; N 1.24 -2.09 -2.21; W -0.51 3.13 -1.22; W 0.41 2.98 1.69; W 0.36 -3.43 -0.98"}, "moving_most_across_the_top": "W, 2.7 Å from the guest", "at_the_end": {"neighbours": {"N": {"count": 2, "shortest_Å": 2.17, "mean_Å": 2.17}, "W": {"count": 11, "shortest_Å": 2.74, "mean_Å": 3.08}}, "charge_e": 1.58, "volume_Å³": 13.2, "moment_μB": 0.0}, "jump_Å": 2.17, "neighbours_left_behind": 7, "other_atoms_that_moved_over_1_Å": ["W 1.8", "N 1.2"], "band": [[0.0, 0.0], [0.2, 0.82], [0.8, 0.93], [0.9, 1.05], [1.2, 1.2], [1.8, 1.28], [2.2, 0.92]], "other_bands'_tops_eV": ["1.74", "6.44 (unfinished)"], "moved_with_spin": false, "rise_in_the_cell's_pressure_from_start_to_top_GPa": 1.8}}], "run_times": ["a search for paths on the learned potential PET-MAD-S 1.6 (101 atoms): 3,727 s on 16 vCPUs (Intel Xeon).", "r²SCAN relaxations and elastic bands in our DFT code, for a guest in a void, 13 runs (101 atoms): 11 to 158 s each on one H100.", "searches for saddles and their ends with a learned potential, and not DFT, 6 runs (101 atoms): 36 to 98 s each on one shared H100.", "searches for lower electronic states, and single points in r²SCAN, PBEsol and RPBE, in our DFT code, 7 runs (100 to 101 atoms): 30 to 103 s each on one H100.", "a search for paths on the learned potential PET-MAD-S 1.6, 2 runs (101 atoms): 314 to 2,255 s each on 4 vCPUs (Intel Xeon).", "r²SCAN relaxation of an element's crystal in our DFT code (2 atoms): 12 s on 8 vCPUs (AMD EPYC).", "PBEsol relaxation of an element's crystal in our DFT code (2 atoms): 8 s on 8 vCPUs (AMD EPYC).", "RPBE relaxation of an element's crystal in our DFT code (2 atoms): 9 s on 8 vCPUs (AMD EPYC).", "searches for lower electronic states, and single points in r²SCAN, PBEsol and RPBE, in our DFT code, 3 runs (100 atoms): 28 to 32 s each on one H200."]}